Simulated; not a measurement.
{"formula": "LaGeSe3", "space_group": "P2_1/c", "property": "spin–orbit splittings at the band edges", "method": {"name": "r²SCAN with spin–orbit coupling", "program": "dft", "known_error": "In our tests on 11 semiconductors with no atom heavier than tellurium, r²SCAN's split-off energies were typically 5% under the measured ones (in Carrier and Wei, arXiv:cond-mat/0403409), while its gaps are usually too narrow, and its spin splittings have had only one test against measurement (Sakano et al., arXiv:1205.3005)."}, "notes": ["The bands, and so the gap, were made self-consistent with spin–orbit coupling, with no atom moved.", "The crystal has an inversion, which with time reversal keeps every level twofold, so no band's spins are split.", "Coordinates of k are in the reciprocal axes of the conventional cell.", "The remaining notes are on the crystal's structure and ground state.", "The gap in r²SCAN+rVV10 is typically 20 to 30% too narrow, by our tests."], "structure": {"cell": {"a": 6.953, "b": 7.958, "c": 11.626, "beta": 124.33}, "sites": [["La", "4e", 0.2106, 0.1239, 0.2512], ["Ge", "4e", 0.1472, 0.6011, 0.0694], ["Se", "4e", 0.0839, 0.1787, 0.9351], ["Se", "4e", 0.2955, 0.6917, 0.9415], ["Se", "4e", 0.4214, 0.0245, 0.7826]], "relaxed_in": "r²SCAN+rVV10", "starting_structure": "a calculated one from the Alexandria database"}, "values": {"r²SCAN_gap_without_the_coupling_eV": 1.8, "r²SCAN_gap_with_the_coupling_eV": 1.8, "valence_top_at": "Γ", "conduction_bottom_at": "zone-boundary point k = (0.5, 0, 0)", "valence_spin_splitting_meV": 0, "valence_spin_splitting_coefficient_α_eV_Å": 0, "conduction_spin_splitting_meV": 0, "conduction_spin_splitting_coefficient_α_eV_Å": 0}, "ground_state": {"method": "r²SCAN+rVV10", "program": "dft", "energy_above_hull_meV_per_atom": 2, "magnetic_order": "none"}, "notes_on_the_results": {"notes": ["Without the coupling, neither edge is a threefold level that lies clear of the other bands, so no split-off energy is given."]}, "run_times": {"this_property": ["r²SCAN single point (20 atoms, 24 k-points): 17 s on 4 vCPUs (AMD EPYC).", "r²SCAN single point (20 atoms, 72 k-points): 13 s on 16 vCPUs (AMD EPYC).", "r²SCAN single point with band energies, 2 runs (20 atoms, 24 k-points): 11 s (bands at 27 k-points) and 23 s (bands at 70 k-points) on 16 vCPUs (AMD EPYC).", "r²SCAN+SOC single point with band energies (20 atoms, 24 k-points, with a search for the band edges over many further k-points): 34 s on 16 vCPUs (AMD EPYC).", "Together these used 23 vCPU-minutes."]}}